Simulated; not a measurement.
{"formula": "Cs2AgNbS4", "space_group": "Fddd", "property": "effective masses", "method": {"name": "r²SCAN+rVV10 without spin–orbit coupling or phonons, as the bare bands' conductivity masses, averaged over each edge's carriers at 300 K", "program": "The DFT code and BoltzTraP2 26.3.1"}, "notes": ["A carrier's mass is the harmonic mean over directions.", "The distance to the next band is the least at one k-point, among the states within 0.1 eV of the edge.", "Coordinates of k are in the reciprocal axes of the conventional cell.", "The remaining notes are on the crystal's structure and ground state.", "r²SCAN+rVV10 puts Cu's and Ag's filled d levels too high, so such a compound's gap is typically 0.6 to 1.1 eV too narrow, and can close."], "caution": "Some of these results are doubtful; see the notes after them.", "values": {"electron_mass_mₑ": 3.7, "electron_masses_by_direction_mₑ": {"along a": 2.2, "along b": 4.9, "along c": 6.2}, "electron_density_of_states_mass_mₑ": 5.2, "effective_density_of_conduction_states_at_300_K_per_cm3": 3e+20, "conduction_bottom_at": "Γ", "distance_to_the_next_conduction_band_eV": 0.0, "hole_mass_mₑ": 2.1, "hole_masses_by_direction_mₑ": {"along a": 0.9, "along b": 3.8, "along c": 37}, "hole_density_of_states_mass_mₑ": 5.4, "effective_density_of_valence_states_at_300_K_per_cm3": 3.1e+20, "valence_top_at": "near k = (0.51, 0, 0.05)", "distance_to_the_next_valence_band_eV": 0.0}, "structure": {"origin_choice": 2, "cell": {"a": 5.934, "b": 14.034, "c": 24.375}, "sites": [["Cs", "16g", 0.125, 0.125, 0.4453], ["Ag", "8a", 0.125, 0.125, 0.125], ["Nb", "8b", 0.125, 0.125, 0.625], ["S", "32h", 0.0924, 0.2786, 0.9297]], "relaxed_in": "r²SCAN+rVV10", "starting_structure": "a measured one from the Crystallography Open Database"}, "ground_state": {"method": "r²SCAN+rVV10", "program": "dft", "energy_above_hull_meV_per_atom": 0, "magnetic_order": "none"}, "notes_on_the_results": {"on_the_method": {"known_error": "We have no test on bands as narrow as its electrons', whose masses depend strongly on the functional, and whose real carriers often hop as small polarons, while in our tests the holes' masses of nine semiconductors were 13% off HSE06's."}}, "run_times": {"this_property": ["r²SCAN+rVV10 single point with band energies, 5 runs (16 atoms, 20 k-points): from 11 s (bands at 37 k-points) to 34 s (bands at 320 k-points) on 16 vCPUs (AMD EPYC), summing to 2.1 min.", "r²SCAN+rVV10 single point with band energies (16 atoms, 20 k-points, bands at 2 k-points): 16 s on 4 vCPUs (AMD EPYC).", "BoltzTraP2, band interpolation and Boltzmann transport (16 atoms, 11 bands, 370 irreducible k-points): 5 s on 4 vCPUs (Intel Xeon).", "Together these used 35 vCPU-minutes."]}}